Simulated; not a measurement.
{"formula": "Sb2OSeS", "space_group": "C2/m", "property": "lattice thermal conductivity", "of": {"temperature_K": 300}, "method": {"name": "the phonons' Boltzmann equation with three-phonon, four-phonon and isotope scattering, and wave-like tunnelling between branches, on forces from r²SCAN+rVV10", "program": "The DFT code, phono3py 4.13 and FourPhonon 1.3, with our own scripts for the force constants", "known_error": "In our tests near 300 K, some in PBEsol, crystals that were too anharmonic for this method or had imaginary modes came out at 0.3 to 4 times the measured value."}, "notes": ["Se and S are ordered here on sites with like surroundings, over which a real sample may mix them at random. The conductivity is the ordered model's. Scattering by disorder is left out, so the disordered alloy's may be several times lower, above all where it mixes unlike masses.", "An element's sites are numbered in the order in which the structure lists them.", "Wavevectors q are in the reciprocal axes of the conventional cell.", "The values leave out spin–orbit coupling.", "The remaining notes are on the crystal's structure and ground state.", "The gap in r²SCAN+rVV10 is typically 20 to 30% too narrow, by our tests."], "caution": "Some of these results are doubtful; see the notes after them.", "values": {"conductivity_W_per_m_K": null}, "structure": {"cell": {"a": 11.244, "b": 4.07, "c": 10.275, "beta": 103.62}, "sites": [["Sb", "4i", 0.1147, 0, 0.388], ["Sb", "4i", 0.2014, 0, 0.8669], ["O", "4i", 0.2554, 0, 0.0689], ["Se", "4i", 0.4171, 0, 0.808], ["S", "4i", 0.3355, 0, 0.4125]], "relaxed_in": "r²SCAN+rVV10", "starting_structure": "a calculated one, made by putting other elements into a structure from the Materials Project or the Crystallography Open Database and relaxing it with the learned potential PET-OMat"}, "ground_state": {"method": "r²SCAN+rVV10", "program": "dft", "energy_above_hull_meV_per_atom": 3, "magnetic_order": "none"}, "notes_on_the_results": {"notes": ["The conductivity isn't settled, since at 300 K the calculated widths of its phonons are on average 9.8% of their frequencies, and we trust this perturbation theory only up to 8%. The fitted force constants give no imaginary phonon.", "The solution itself came to 1.71 W/(m K), as a mean over directions. That and the figures below may be far off, and count as no values. In our tests, crystals that were too anharmonic mostly came out at 0.4 to 0.9 times their measured conductivities, but CuI at 4 times. The force constants were fitted to the forces in 142 randomly displaced supercells, with Born charges found by perturbation theory with r²SCAN.", "By direction, the solution came to 0.64 W/(m K) along a, 3.68 along b and 0.81 along c. Across weak bonds the value is the least sure: in three layered crystals, other random supercells moved it by 11 to 24%, and the ratio of the best direction to the worst by up to 37%.", "The heat capacity is 1.64 MJ/(m³ K). In displacements as large as classical thermal motion's, the cubic forces are 15% of the harmonic ones. The strongest bonds set that figure, which says little of a loosely held atom. Over all the modes, most of which carry little heat, the phonons' widths are on average 9.8% of their frequencies. Four-phonon collisions make 21% of the scattering of those that carry the heat.", "Half of the heat is carried by phonons below 44 cm⁻¹, and nine tenths below 349, in a spectrum that reaches 647. Half is carried by free paths of over 8.2 nm, in modes that hold 2.8% of the heat capacity. Half is carried by phonons that are faster than 1.9 km/s, and half by those that live longer than 4.8 ps. These medians follow whichever modes still carry the heat, so more scattering can raise them. Those figures are of the mean over directions. In the worst one, half of the heat is carried by modes that hold 0.12% of the heat capacity, and the carriers' velocities have a median component that way of 1.3 km/s, and their lifetimes a median of 20 ps. In the best, those are 3.6%, 1.9 km/s and 3.2 ps.", "By frequency, in steps of 50 cm⁻¹ from zero, the shares of the heat are 56, 22, 3, 2, 2, 1, 3, 2, 2 and 2%, with 4% above 500. By branch, counted from the lowest at each wavevector, the first 6 carry 24, 19, 15, 6, 4 and 3%, and the other 24 together 29%.", "These are the 8 modes with the largest shares of the heat on this mesh of 1,050 wavevectors, each with its number of equivalent wavevectors, its frequency, speed and lifetime, and their joint share: branch 3 at q = (0, 0, 1/7), ×2, 15 cm⁻¹, 3.1 km/s, 70 ps, 2.4%; branch 2 at q = (0, 1/15, 0), ×2, 15 cm⁻¹, 2.8 km/s, 64 ps, 2.2%; branch 2 at q = (1/5, 0, 0), ×2, 9 cm⁻¹, 1.4 km/s, 160 ps, 1.6%; branch 2 at q = (0, 1/15, 1/7), ×4, 17 cm⁻¹, 2.3 km/s, 32 ps, 1.3%; branch 1 at q = (1/5, 0, 0), ×2, 8 cm⁻¹, 1.3 km/s, 140 ps, 1.2%; branch 3 at q = (1/5, 0, 0), ×2, 17 cm⁻¹, 2.8 km/s, 31 ps, 1.2%; branch 2 at q = (0, 0, 1/7), ×2, 12 cm⁻¹, 2.4 km/s, 49 ps, 1.0%; branch 1 at q = (1/5, 0, −1/7), ×2, 12 cm⁻¹, 1.8 km/s, 67 ps, 1.0%. The modes nearest Γ also stand for the longer waves that the mesh misses, so their shares, and those of the lowest frequencies, depend on the mesh. The four-phonon rates are sampled at random, so the lifetime and share of a mode that is scattered mostly that way can be far off.", "It would be 36% higher without four-phonon scattering, the same with one isotope of each element, and 2% lower by relaxation times, which treat every collision as resisting the flow. Tunnelling between modes gives 15% of it, or 0.25 W/(m K), which is left out of the shares of the heat above. Our own correction for the longest sound waves, which phono3py's mesh samples poorly, gives 7% of the conductivity. In grains of 100 nm, whose walls scatter every phonon, it is 1.45 W/(m K), or 85% as much. That includes 0.25 W/(m K) of tunnelling, which was calculated again with the walls' scattering added to the modes' widths. Of the heat in those grains, tunnelling aside, half is carried below 52 cm⁻¹ and nine tenths below 389, and the lowest three branches carry 50%. With tunnelling, the conductivity within such a grain is 0.45 W/(m K) along a, 3.30 along b and 0.60 along c. Tunnelling isn't calculated again for the mean values without four-phonon scattering and with one isotope of each element, but is held at 0.25 W/(m K).", "By the fitted force constants, the lowest optical mode at Γ is 33 cm⁻¹, moving the atoms mostly along b, with 95% of its kinetic energy on Sb (95% on Sb1); and the lowest mode of the waves that double the cell, at q = (1/2, 1/2, 0), is 17 cm⁻¹, moving the atoms mostly along c, with 91% of its kinetic energy on Sb (91% on Sb1). Under 40 cm⁻¹ the fit can be off by tens of cm⁻¹, and can hide a weak instability. A mode can be low because its atoms are heavy, so these shares needn't show which atom is held most loosely.", "At 300 K its phonons are strongly damped. Heat then also shifts their frequencies, which is left out, and can change the value by a third or more.", "Its harmonic spectrum, by frozen waves, leaves it unsettled whether any mode is imaginary. The lowest came out at 6i cm⁻¹ at q = (1/2, 1/2, 1/2)."]}, "run_times": {"this_property": ["Drawing of randomly displaced supercells: 1 s on 4 vCPUs (AMD EPYC).", "r²SCAN+rVV10 single point, 130 runs: from 6 s (50 atoms, 6 k-points) to 40 s (50 atoms, 24 k-points) on 16 vCPUs, summing to 30 min.", "r²SCAN+rVV10 single point, 16 runs (30 atoms): from 19 s to 24 s (both of those: 2×2×2 k-mesh) on 4 vCPUs (AMD EPYC), summing to 5.6 min.", "r²SCAN DFPT permittivity and Born charges with their ground state (10 atoms, 120 k-points, 605-point k-mesh for the density and further k-points of its own for the field's response): 1.9 min on 16 vCPUs (AMD EPYC).", "phono3py and FourPhonon, phonon Boltzmann transport with three-phonon scattering and randomly sampled four-phonon processes, after a fit of force constants to given forces (10 atoms, 1,050 three-phonon q-points): 6.2 min on 16 vCPUs (AMD EPYC).", "Together these used 10 vCPU-hours."]}}